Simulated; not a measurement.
{"formula": "SrCaMgSbAs", "space_group": "Cmc2_1", "property": "point defect", "of": {"defect": "Li on Ca's site"}, "method": {"name": "HSE06 supercell at one k-point, with the atoms held where r²SCAN+rVV10 left them after a search in PBEsol, and corrected for its size", "program": "VASP 6.6.1, with our DFT code for the band gap and the permittivities, and pydefect 0.10.1 for the correction"}, "notes": ["Charges from +1 to −1 were calculated, in a supercell of 50 atoms whose images lie 11.7 Å apart. There, at one mean-value k-point, away from Γ, VASP relaxed eight defect structures with PBEsol, and then, with r²SCAN+rVV10, the best at each charge that the defect held. A relaxation stops, often at its first step in the second functional, once it is predicted to gain under 4 meV more in the first or 8 meV in the second, and that gain is counted. One that runs out of steps may have up to 50 meV left. The size correction (after Kumagai and Oba) uses a static permittivity of 13.5 to 15.1 by axis.", "Only the nearest neighbours are listed, so longer bonds may be left out.", "A shallow level's depth isn't the hybrid's own, since the model takes its mass and permittivity from the study in r²SCAN.", "The remaining notes are on the crystal's structure and ground state.", "The gap in r²SCAN+rVV10 is typically 20 to 30% too narrow, by our tests.", "With spin–orbit coupling a gap in r²SCAN+rVV10 is usually too narrow, so it needn't be nearer the real one than the gap without."], "caution": "Some of these results are doubtful; see the notes after them.", "structure": {"cell": {"a": 4.494, "b": 17.094, "c": 7.605}, "sites": [["Sr", "4a", 0, 0.2106, 0], ["Ca", "4a", 0, 0.0344, 0.3557], ["Mg", "4a", 0, 0.4036, 0.1879], ["Sb", "4a", 0, 0.4348, 0.5639], ["As", "4a", 0, 0.1676, 0.5975]], "relaxed_in": "r²SCAN+rVV10", "starting_structure": "a calculated one from the Open Quantum Materials Database"}, "values": {"host_band_gap_eV": 1.56, "stable_charges": [0, -1], "transition_levels": [{"charges": "0/-1", "above_valence_band_eV": 0.05, "below_conduction_band_eV": 1.51, "kind": "shallow acceptor"}]}, "ground_state": {"method": "r²SCAN+rVV10", "program": "our DFT code", "energy_above_hull_meV_per_atom": 0, "magnetic_order": "none"}, "notes_on_the_results": {"notes": ["VASP then ran HSE06 on two of the defect's structures and on the perfect cell, with the atoms held. Those are the states that were stable in r²SCAN or might become so, and the hybrid hasn't tested any other charge. The valence-band top is the perfect cell's highest level, moved by r²SCAN's step from its k-point to the true top, and the gap of 1.6 eV is HSE06's by our DFT code. These values leave out spin–orbit coupling, which narrows the ground state's gap by 0.14 eV.", "As the Fermi level rises through the gap, the defect's charge goes from 0 to −1. (0/−1) is shallow: no deeper state of its hole was found, and a hydrogen-like model with a calculated band mass of 0.78 free-electron masses binds it by roughly 0.052 eV. No positive state was found to be stable in the gap.", "Counting from the valence-band top, the study from r²SCAN+rVV10's energies, in the same gap, has (0/−1) shallow, about 0.052 eV from the valence-band top by a hydrogen-like model.", "At a charge of −1, it has 1 As at 2.75 Å, 4 Sb at 3.22 to 3.30 Å and 4 Mg at 3.33 to 3.47 Å, where Ca had 1 As at 2.93 Å, 4 Sb at 3.20 to 3.23 Å and 4 Mg at 3.42 to 3.54 Å.", "In HSE06 some of the charge is in a band at a charge of 0, so that state is left out.", "These further numbers aren't settled. A state at a charge of 0 isn't counted, since some of the charge is in a band. If it is counted, then by HSE06's own states, at 0 and −1, (0/−1) lies 0.16 eV above the valence-band top. The energy of so spread a hole depends on the cell. At its one k-point, the perfect crystal's highest filled level lies 0.11 eV below the valence-band top, and the hole gains up to 0.09 eV by exchange with itself."], "on_the_method": {"known_error": "Only two deep acceptors' levels were checked, which were 0.06 and 0.13 eV deeper than measured."}}, "run_times": {"this_property": ["Our DFT code, r²SCAN single point, 2 runs (10 atoms): 16 s (45 k-points) and 40 s (160 k-points) on 4 vCPUs (Intel Xeon).", "Our DFT code, r²SCAN single point with band energies, 2 runs (10 atoms, 45 k-points): 20 s (bands at 8 k-points) and 54 s (bands at 62 k-points) on 4 vCPUs (Intel Xeon).", "Our DFT code, HSE06 single point with band energies (10 atoms, 48 k-points, bands at 1 k-point): 2.4 min on 16 vCPUs (Intel Xeon).", "Our DFT code, r²SCAN single point with band energies (10 atoms, 80 k-points, bands at 4 k-points): 21 s on 4 vCPUs (Intel Xeon).", "Our DFT code, r²SCAN DFPT Γ-point phonons, permittivity and Born charges with their ground state (10 atoms, 80 k-points, further k-points of its own for the field's response): 56 s on 16 vCPUs (AMD EPYC).", "pydefect, finite-size charge corrections, 8 runs: 2 to 3 s each on 4 vCPUs, summing to 17 s.", "Its runs, timed or not, include those on the perfect crystal, and the semilocal search for the defect's structures."]}}